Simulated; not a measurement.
{"formula": "U2Np3NbN6", "space_group": "C2/m", "property": "band gap", "method": {"name": "HSE06, without phonons or spin–orbit coupling", "program": "dft", "known_error": "In our tests HSE06 left no gap in two magnets that are measured to have one of about 1 eV or more."}, "notes": ["The calculation keeps the crystal's symmetry, so it could miss a gap that needs orbitals or charges to order, or atoms to pair.", "Spin–orbit coupling, which is left out, can open a gap in a partly filled 4d or 5d shell.", "The remaining notes are on the crystal's structure and ground state.", "A partly filled 5f shell has several states in r²SCAN, and a calculation can end in one that is up to 0.1 eV per atom above the lowest, with another gap and another ranking of the magnetic orders. In our tests, r²SCAN's volumes for metals with moments on uranium, plutonium or americium ran from 6% too small to 15% too large. In our tests against measurement, r²SCAN bound U₂N₃ too strongly, by 0.12 to 0.15 eV per atom, though it had UN's formation energy right.", "The ground state's moments on uranium and neptunium are the spins alone, without the orbital moments that spin–orbit coupling brings. The real moments on uranium and neptunium, and their order, may be quite different, and in many such metals they vanish.", "DFT can miss strong correlation in the 5f bands of uranium and neptunium, so the real states at the Fermi level may be quite different.", "r²SCAN can give a metal moments that are too large, or that the real one lacks, and can choose the wrong order."], "caution": "The crystal's structure or ground state is in some doubt; see the notes after the results.", "structure": {"cell": {"a": 5.873, "b": 10.202, "c": 5.918, "beta": 109.41}, "sites": [["U", "4g", 0, 0.1662, 0], ["Np", "2c", 0, 0, 0.5], ["Np", "4h", 0, 0.3335, 0.5], ["Nb", "2b", 0, 0.5, 0], ["N", "4i", 0.2519, 0, 0.2257], ["N", "8j", 0.2355, 0.339, 0.2251]], "relaxed_in": "r²SCAN", "starting_structure": "a calculated one from the Alexandria database"}, "values": {"band_gap_eV": 0.0}, "ground_state": {"method": "r²SCAN", "program": "dft", "energy_above_hull_meV_per_atom": 20, "band_gap_eV": 0.0, "band_gap_with_spin_orbit_eV": 0.0, "magnetic_order": "ferrimagnetic", "kind_of_order_is_decided_in_this_method": false}, "notes_on_the_results": {"notes": ["Neither spin has a gap at the Fermi level in HSE06.", "The remaining notes are on the crystal's structure and ground state.", "The magnetic order is undecided, since the lowest states are too close to rank with confidence.", "Spin–orbit coupling takes the ground state's density of states at the Fermi level from 0.56 to 0.76 per eV per atom. So large a change may come from a sharp peak, and is then unreliable."]}, "run_times": {"this_property": ["HSE06 single point with band energies, 3 runs (12 atoms, 100 k-points, bands at 9 k-points, spin-polarised): 7.2 to 13 min each on 16 vCPUs (AMD EPYC), summing to 28 min.", "PBEsol+U single point, 3 runs (12 atoms, 20 k-points, spin-polarised): 10 to 85 s each on 4 vCPUs (AMD EPYC), summing to 1.8 min.", "PBEsol+U search for the lowest filling of the orbitals (12 atoms, 20 k-points, spin-polarised, light settings): 2.4 min on 4 vCPUs (AMD EPYC).", "HSE06 single point with band energies, with its SCF unconverged, 2 runs (12 atoms, 100 k-points, bands at 9 k-points, spin-polarised): 1.7 to 1.8 min each on 16 vCPUs (AMD EPYC).", "Together these used 8.7 vCPU-hours."]}}